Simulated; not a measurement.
{"formula": "NbVMoFe", "space_group": "F-43m", "property": "magnetocrystalline anisotropy and orbital moments", "method": {"name": "r²SCAN with spin–orbit coupling, by second variation with a local stand-in for r²SCAN's exchange–correlation kernel in the spins' response", "program": "dft", "known_error": "We haven't tested its orbital moments against measurements."}, "notes": ["Orbital moments are means over a site's atoms, within atomic spheres, in second variation, and positive where parallel to the atom's spin.", "The finest k-mesh has 729 points, with 45 empty bands and a smearing of 0.1 eV.", "The remaining notes are on the crystal's structure and ground state.", "r²SCAN puts the magnetic metals Cr, Fe and Co too low in energy beside many of their compounds, so one that has been made can seem unstable, most of all where that element is among its competing phases.", "r²SCAN can give a metal moments that are too large, or that the real one lacks, and can choose the wrong order."], "structure": {"cell": {"a": 6.177}, "sites": [["Nb", "4a", 0, 0, 0], ["V", "4b", 0.5, 0.5, 0.5], ["Mo", "4c", 0.25, 0.25, 0.25], ["Fe", "4d", 0.75, 0.75, 0.75]], "relaxed_in": "r²SCAN", "starting_structure": "a calculated one from the Alexandria database"}, "values": {"anisotropy_constant_MJ_per_m3": null, "spin_magnetisation_T": 0.15, "orbital_moments_μB": {"spins along a": {"Nb": -0.014, "V": -0.036, "Fe": 0.048}}}, "ground_state": {"method": "r²SCAN", "program": "dft", "energy_above_hull_meV_per_atom": 118, "magnetic_order": "ferrimagnetic"}, "notes_on_the_results": {"notes": ["In the calculated order, spins are opposed in all of the Fe–V pairs at 2.67 Å. The real crystal's pattern can be another.", "Spin–orbit coupling is added to the collinear state by second variation. In r²SCAN the spin moments within atomic spheres are Nb −0.36, V −1.25, Mo 0.41, Fe 2.42 μB.", "The crystal and its order are cubic, so to second order in the coupling no direction is favoured. The fourth-order constant that is left isn't calculated. In a metal it is usually some hundredths of a MJ/m³, but can be much more where an atom has a large orbital moment."]}, "run_times": {"this_property": ["r²SCAN single point with force-theorem magnetic anisotropy (4 atoms, 9×9×9 k-mesh, spin-polarised): 40 s on 4 vCPUs (Intel Xeon)."]}}